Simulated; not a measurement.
{"formula": "In3HfF9", "space_group": "Cc", "property": "relaxed structure and formation energy", "method": {"name": "r²SCAN", "program": "dft", "known_error": "On oxides and halides in our tests, it missed measured formation enthalpies by 0.07 eV per atom and volumes by 1% on average. Its competing phases and elements may have used any of our builds. Put on one zero, their energies agreed within 0.13 meV per atom in nine of ten, but about one magnetic run in fifty ended in another state."}, "notes": ["A learned potential took the relaxation's first steps, and DFT finished it. No distortion of lower symmetry was looked for, except any that an order of spins or orbitals brings, so the crystal may be unstable against one.", "The values with spin–orbit coupling rest on a further run, with no atom moved. All the others leave it out.", "The hull is built from a list of measured and predicted phases of these elements, in the same method. Most of those were relaxed by a learned potential and then loosely by DFT, which in a few left the potential's cell as it was.", "In our tests the cohesive energies of 22 transition metals missed by 0.4 eV per atom on average, and a compound carries its elements' errors in proportion.", "A label such as In1 counts that element's sites, in the structure's order.", "The formation energy is relative to tetragonal In, hcp Hf and F₂ molecules.", "Our list of phases has no other structure of this formula, so none was compared.", "The gap of a halide in r²SCAN is typically 25 to 35% too narrow, by our tests."], "structure": {"cell": {"a": 14.493, "b": 6.651, "c": 10.814, "beta": 108.64}, "sites": [["In", "4a", 0, 0.0017, 0], ["In", "4a", 0.0205, 0.4122, 0.9563], ["In", "4a", 0.1367, 0.131, 0.3844], ["Hf", "4a", 0.3054, 0.3195, 0.1656], ["F", "4a", 0.0712, 0.0225, 0.7023], ["F", "4a", 0.0914, 0.4443, 0.3397], ["F", "4a", 0.1798, 0.4718, 0.1014], ["F", "4a", 0.2459, 0.1969, 0.2976], ["F", "4a", 0.2527, 0.1281, 0.0203], ["F", "4a", 0.3687, 0.49, 0.0627], ["F", "4a", 0.3745, 0.4899, 0.8113], ["F", "4a", 0.4107, 0.1217, 0.2461], ["F", "4a", 0.4668, 0.1856, 0.9983]], "relaxed_in": "r²SCAN", "before_relaxation": {"source": "a calculated one from the Alexandria database", "space_group": "Cc", "cell": {"a": 14.586, "b": 6.763, "c": 11.142, "beta": 108.15}, "sites": [["In", "4a", 0, 0.0027, 0], ["In", "4a", 0.0258, 0.41, 0.9605], ["In", "4a", 0.1388, 0.1263, 0.3828], ["Hf", "4a", 0.3099, 0.3144, 0.1743], ["F", "4a", 0.0777, 0.0114, 0.6964], ["F", "4a", 0.1029, 0.4465, 0.3529], ["F", "4a", 0.1836, 0.459, 0.1129], ["F", "4a", 0.2563, 0.1886, 0.3067], ["F", "4a", 0.2573, 0.1193, 0.038], ["F", "4a", 0.3714, 0.4818, 0.0701], ["F", "4a", 0.3755, 0.4916, 0.8148], ["F", "4a", 0.4205, 0.1308, 0.25], ["F", "4a", 0.4729, 0.1867, 0.999]]}}, "values": {"formation_energy_eV_per_atom": -2.944, "energy_above_hull_meV_per_atom": 68, "cohesive_energy_eV_per_atom": 4.6, "band_gap_eV": 2.46, "gap_is_direct": false, "least_direct_gap_eV": 2.64, "density_g_per_cm3": 4.67, "volume_Å3_per_atom": 19.0, "magnetic_order": "none", "formation_energy_with_spin_orbit_eV_per_atom": -2.94, "band_gap_with_spin_orbit_eV": 2.45, "least_direct_gap_with_spin_orbit_eV": 2.63, "dimensions_of_bonding": 3, "is_polar": true, "nearest_neighbours_Å": {"Hf–F": 1.98, "In–F": 2.08}, "neighbours": {"In1": "4 F at 2.11 to 2.26 Å and 2 In at 2.80 Å [InF₄, all to one side, with angles of 76 to 157°]", "In2": "4 F at 2.08 to 2.37 Å and 1 In at 2.80 Å [InF₄, all to one side, with angles of 76 to 151°]", "In3": "4 F (3 at 2.13 to 2.19 and 1 at 2.53 Å) and 1 In at 2.80 Å [InF₄, all to one side, with angles of 82 to 151°]", "Hf": "6 F at 1.98 to 2.06 Å [HfF₆ octahedron, angles 82 to 101°]", "F1 and F9": "2 In at 2.08 to 2.16 Å (139 to 147° apart)", "F2": "2 In at 2.09 and 2.19 Å (118° apart)", "F3, F4, F6, F7 and F8": "1 Hf at 1.99 to 2.06 Å and 1 In at 2.13 to 2.37 Å (Hf–F–In 133 to 157°)", "F5": "1 Hf at 1.98 Å and 1 In at 2.53 Å (Hf–F–In 157°)"}, "shortest_distances_of_other_pairs_Å": {"In–Hf": 3.96}, "lowest_mixture_of_other_formulas": [{"formula": "InHf3F15", "space_group": "R-3c", "share_of_atoms": 0.487, "formation_energy_eV_per_atom": -3.815, "structure_is_by_analogy": true}, {"formula": "InF2", "space_group": "C2/c", "share_of_atoms": 0.462, "formation_energy_eV_per_atom": -2.498, "structure_is_from": "Alexandria"}, {"formula": "In", "share_of_atoms": 0.051}], "energy_above_that_mixture_meV_per_atom": 68}, "notes_on_the_results": {"notes": ["Through its 4 F, each In shares corners with 2 In (In–F–In 118 to 147°) and 2 Hf. Through its 6 F, Hf shares corners with 6 In.", "No moments survive from a start with parallel spins.", "The band gap is indirect, from Γ to a point near k = (0, 0.33, 0). The least direct gap lies at a point near k = (0, 0.18, 0). Here k is in the reciprocal axes of the conventional cell."]}, "run_times": {"relaxation_and_ground_state": ["The learned potential PET-MAD, first guess at the structure, which DFT may not use (26 atoms): 17 s on 4 vCPUs (AMD EPYC).", "r²SCAN single point, 2 runs (26 atoms): 16 s (24 k-points, spin-polarised) and 22 s (96 k-points) on 16 vCPUs (AMD EPYC).", "r²SCAN single point (26 atoms, 15 k-points): 21 s on 4 vCPUs (Intel Xeon).", "r²SCAN relaxation (26 atoms, 24 k-points, 9 steps): 28 s on 16 vCPUs (AMD EPYC).", "r²SCAN single point with band energies, 3 runs (26 atoms, 30 k-points): from 16 s (bands at 32 k-points) to 32 s (bands at 52 k-points) on 16 vCPUs (AMD EPYC), summing to 64 s.", "r²SCAN+SOC single point with band energies (26 atoms, 15 k-points, bands at 13 k-points): 34 s on 16 vCPUs (AMD EPYC).", "Together these used 46 vCPU-minutes."]}}